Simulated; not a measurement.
{"formula": "YAlGeO5", "space_group": "Pbam", "property": "pair of antisites", "of": {"defect": "Al and Ge on each other's sites", "charge": 0}, "method": {"name": "r²SCAN supercell, relaxed in a fixed cell", "program": "dft", "known_error": "It wasn't checked against measurement; in our tests larger cells changed it by up to 0.52 eV, and may change it by more where the two atoms aren't neighbours or leave their sites."}, "notes": ["Two nearby atoms of unlike elements, from among Al, Ge and Y, were exchanged in a supercell of 128 atoms that repeats every 11.2 Å, and all atoms were relaxed in the fixed cell.", "Only the neutral defect was calculated, though in a crystal with a gap a charged one may cost less.", "The remaining notes are on the crystal's structure and ground state.", "The gap in r²SCAN is typically 20 to 30% too narrow, by our tests."], "structure": {"cell": {"a": 7.242, "b": 8.335, "c": 5.611}, "sites": [["Y", "4g", 0.1427, 0.3261, 0], ["Al", "4e", 0, 0, 0.2497], ["Ge", "4h", 0.1194, 0.6441, 0.5], ["O", "4f", 0, 0.5, 0.2861], ["O", "4g", 0.1614, 0.0534, 0], ["O", "4h", 0.1542, 0.0693, 0.5], ["O", "8i", 0.1058, 0.7875, 0.2545]], "relaxed_in": "r²SCAN", "starting_structure": "a calculated one from the Materials Project"}, "values": {"energy_to_exchange_two_nearby_atoms_eV": 0.29}, "ground_state": {"method": "r²SCAN", "program": "dft", "energy_above_hull_meV_per_atom": 0, "magnetic_order": "none"}, "notes_on_the_results": {"notes": ["The cheapest pair is Al–Ge (3.32 Å), whose exchange takes 0.29 eV.", "The mean distance to the atoms that were nearest to each site goes from 1.90 to 1.89 Å with Ge on Al's site (6 O) and from 1.84 to 1.86 Å with Al on Ge's site (5 O).", "The crystal's gap in r²SCAN is 4.83 eV, and the swap leaves no level deep in it, and no free electrons or holes.", "A learned potential (PET-OMat) gave DFT its first guesses, and found no other low minimum by pushing the atoms around this pair, leaving aside any in which it goes back. Also relaxed: Al–Ge (3.39 Å), 0.03 eV higher. Further pairs were relaxed only with that potential, which puts Al–Y (3.23 Å), Ge–Y (3.63 Å), Ge–Y (3.86 Å) and 2 more higher, though it can misrank them."]}, "run_times": {"this_property": ["The learned potential PET-OMat, relaxations of a supercell with an antisite pair (128 atoms, 7 defect positions): 2.2 min on 16 vCPUs (AMD EPYC).", "r²SCAN relaxation in a fixed cell, 3 runs (128 atoms, 4 k-points): from 29 s (4 steps) to 33 s (5 steps) on 16 vCPUs (AMD EPYC), summing to 92 s.", "r²SCAN single point, 6 runs (128 atoms): from 33 s (4 k-points, spin-polarised) to 63 s (16 k-points) on 16 vCPUs (AMD EPYC), summing to 4.8 min.", "r²SCAN single point, 2 runs (32 atoms): 12 s (16 k-points) and 24 s (64 k-points) on 4 vCPUs (AMD EPYC).", "Together these used 2.3 vCPU-hours.", "Its runs, timed or not, include those on the perfect crystal."]}}